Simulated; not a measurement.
{"formula": "Ba2GaSi3", "space_group": "Fmmm", "property": "Bader charges", "method": {"name": "r²SCAN, with Bader's analysis of the density", "program": "our DFT code", "known_error": "In our tests on over 100 crystals, our DFT code's and VASP's mean charges of an element differed by 0.01 e in the median, and by about 0.3 e at most, in perchlorates, where our DFT code's match a calculation with all the electrons."}, "notes": ["A Bader charge is not an oxidation state: in a salt it's usually smaller, and in an alloy it also counts how the atoms share the space.", "Our own script averages the atoms' charges, and gives any maximum of the density on a bond between two like atoms of a non-metal or metalloid to those atoms.", "Electrons between the atoms, as in an electride, count as an atom's unless the density has a maximum there."], "structure": {"cell": {"a": 8.322, "b": 10.302, "c": 14.416}, "sites": [["Ba", "8f", 0.25, 0.25, 0.25], ["Ba", "8h", 0, 0.247, 0], ["Ga", "8i", 0, 0, 0.3335], ["Si", "8i", 0, 0, 0.1647], ["Si", "16n", 0.247, 0, 0.0823]], "relaxed_in": "r²SCAN", "starting_structure": "a calculated one from the Alexandria database"}, "values": {"mean_charges_e": {"Ba": 1.13, "Ga": -0.34, "Si": -0.64}, "mean_basin_volumes_Å3": {"Ba": 28.2, "Ga": 23.1, "Si": 25.0}}, "ground_state": {"method": "r²SCAN", "program": "our DFT code", "energy_above_hull_meV_per_atom": 20, "magnetic_order": "none"}, "run_times": {"this_property": ["Our DFT code, r²SCAN single point with Bader charges (12 atoms, 288 k-points): 13 s on 16 vCPUs (AMD EPYC)."]}}